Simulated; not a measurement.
{"formula": "Nb2MoS6", "space_group": "C2/m", "property": "electric field gradients and quadrupole couplings", "method": {"name": "r²SCAN+rVV10", "program": "dft", "known_error": "In our tests on 74 crystals, 83 quadrupole couplings of various elements lay typically 10% from the measured ones, and within 25% four times in five, though small ones can be far off."}, "notes": ["The gradients are for atoms at rest. Vzz is the tensor's principal value of largest size. A coupling is the size of eQVzz/h, for the isotope's tabulated quadrupole moment Q (Stone, IAEA, INDC(NDS)-0833, 2021). A site's number counts its element's sites in the structure's order."], "caution": "Some of these results are doubtful; see the notes after them.", "values": {"sites": {"Mo": {"Vzz_1e21_V_per_m2": -10.7, "asymmetry": 0.29, "isotope": "95Mo", "quadrupole_coupling_size_MHz": 5.68, "highest_NQR_line_MHz": 1.68}, "Nb": {"Vzz_1e21_V_per_m2": -6.33, "asymmetry": 0.24, "Vzz_axis": "at 46° to its shortest bond (to S)", "isotope": "93Nb", "quadrupole_coupling_size_MHz": 49.0, "highest_NQR_line_MHz": 8.13}, "S1": {"Vzz_1e21_V_per_m2": 6.23, "asymmetry": 0.08, "isotope": "33S", "quadrupole_coupling_size_MHz": 10.4, "highest_NQR_line_MHz": 5.23}, "S2": {"Vzz_1e21_V_per_m2": 1.55, "asymmetry": 0.63, "isotope": "33S", "quadrupole_coupling_size_MHz": 2.6, "highest_NQR_line_MHz": 1.38}, "S3": {"Vzz_1e21_V_per_m2": -6.8, "asymmetry": 0.21, "isotope": "33S", "quadrupole_coupling_size_MHz": 11.4, "highest_NQR_line_MHz": 5.75}}}, "structure": {"cell": {"a": 15.617, "b": 3.363, "c": 7.102, "beta": 109.52}, "sites": [["Mo", "2a", 0, 0, 0], ["Nb", "4i", 0.3505, 0, 0.701], ["S", "4i", 0.1674, 0, 0.071], ["S", "4i", 0.1718, 0, 0.5687], ["S", "4i", 0.5085, 0, 0.754]], "relaxed_in": "r²SCAN+rVV10", "starting_structure": "a guess, made by putting other elements into a known structure and scaling its cell"}, "ground_state": {"method": "r²SCAN+rVV10", "program": "dft", "energy_above_hull_meV_per_atom": 95, "magnetic_order": "none"}, "notes_on_the_results": {"notes": ["By Löwdin's projections, Nb's d orbitals hold 3.93 electrons, and dxy + dx²−y² − (dxz + dyz)/2 − dz² is −0.10, with z along the axis of Vzz. These counts move charge from anions to cations, so they compare only between sites with like neighbours, and to about 0.03 electron. A positive imbalance makes Vzz more positive, but uneven p orbitals, which aren't counted, often outweigh it.", "At Mo, S1, S2 and S3, a coarser mesh of k-points may change the gradient by up to a quarter, or by 0.04 × 10²¹ V/m² where it is small."]}, "run_times": {"this_property": ["r²SCAN+rVV10 single point with electric field gradients, 2 runs (9 atoms): 16 s (1,323 k-points) and 29 s (2,450 k-points) on 16 vCPUs (AMD EPYC).", "r²SCAN+rVV10 single point (9 atoms, 525 k-points): 12 s on 16 vCPUs (AMD EPYC).", "Together these used 15 vCPU-minutes."]}}